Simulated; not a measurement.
{"series": "on α-cristobalite SiO₂(101) with 4.9 single silanols per nm²: first TaL₅ binds at O–H and loses L as HL; and in this step H₂O replaces the grafted group's L with OH, releasing HL, helped by one H₂O from the gas, which passes the proton on", "what_changes": "the ligand L", "about": "These values are gathered from the members' own records, and the series may have further members that aren't given here. A pair of members is compared in the methods that have both. The methods disagree on it if two put it in opposite orders, each by more than any stated margin, and it's otherwise too close to tell if one is within that margin. Signs are counted likewise. A percentage is null where the mean size is within the margin. Agreement between methods doesn't show that they're right.", "quantities": [{"quantity": "the adsorption energy, in eV", "methods_and_checks": [{"for": ["Cl"], "about": "Plane-wave PAW DFT on slabs in VASP 6.6.1, with no zero-point terms. A learned potential proposed the structures, r²SCAN+rVV10 converged them, and any other method is a single point on those. This sort of step missed our check against measurements. Against 4 measured apparent activation energies, of silanes with silica's OH and of water with Al–CH₃, with zero-point terms added, r²SCAN+rVV10 was off by 0.27 eV on average (31% of their mean size), and too low in 2. On the same structures the error was 0.26 eV (30%) in HSE06-D3(BJ), 0.28 eV (33%) in rev-vdW-DF2, 0.48 eV (56%) in RPBE. Of 5 differences over 0.3 eV between those cases, r²SCAN+rVV10 had the right sign in 3, and was off by 0.45 eV (55%) on average. One reference was measured in supercritical CO₂, and one is our slope through two measured rates. No barrier of a metal precursor, or on a nitride, was checked. As a rough test of energies, one molecule's ligand exchanges in r²SCAN+rVV10 released this share of a whole cycle's measured heat, which includes the film's condensation: 72% for Al₂O₃. These checks, and any counts of repeated searches, are from calculations in our DFT code, another code. On our DFT code's structures for 81 cases, VASP's barriers and energies differed from that code's by a mean 0.016 eV in r²SCAN+rVV10 (1.4% of their mean size), by 0.009 eV or less in HSE06-D3(BJ) and RPBE (under 1%), and by 0.031 eV in rev-vdW-DF2 (3%). In the 38 quickest of 64 cases that were repeated whole, r²SCAN+rVV10's values differed by a median 0.013 eV (1%). But three of those searches ended with another path or site, and had values up to fourfold, or 1.5 eV, apart. RPBE has no dispersion term, so can put a state that dispersion binds, as it does a large adsorbed molecule, far too high. The methods' agreement is therefore also counted without it."}, {"for": ["NMe₂"], "about": "Plane-wave PAW DFT on slabs in VASP 6.6.1, with no zero-point terms. A learned potential proposed the structures, r²SCAN+rVV10 converged them, and any other method is a single point on those. This sort of step missed our check against measurements. Against 4 measured apparent activation energies, of silanes with silica's OH and of water with Al–CH₃, with zero-point terms added, r²SCAN+rVV10 was off by 0.27 eV on average (31% of their mean size), and too low in 2. On the same structures the error was 0.26 eV (30%) in HSE06-D3(BJ), 0.28 eV (33%) in rev-vdW-DF2, 0.48 eV (56%) in RPBE. Of 5 differences over 0.3 eV between those cases, r²SCAN+rVV10 had the right sign in 3, and was off by 0.45 eV (55%) on average. One reference was measured in supercritical CO₂, and one is our slope through two measured rates. No barrier of a metal precursor, or on a nitride, was checked. As a rough test of energies, one molecule's ligand exchanges in r²SCAN+rVV10 released this share of a whole cycle's measured heat, which includes the film's condensation: 72% for Al₂O₃. These checks, and any counts of repeated searches, are from calculations in our DFT code, another code. On our DFT code's structures for 81 cases, VASP's barriers and energies differed from that code's by a mean 0.016 eV in r²SCAN+rVV10 (1.4% of their mean size), by 0.009 eV or less in HSE06-D3(BJ) and RPBE (under 1%), and by 0.031 eV in rev-vdW-DF2 (3%). In the 38 quickest of 64 cases that were repeated whole, r²SCAN+rVV10's values differed by a median 0.013 eV (1%). But three of those searches ended with another path or site, and had values up to fourfold, or 1.5 eV, apart. RPBE has no dispersion term, so can put a state that dispersion binds, as it does a large adsorbed molecule, far too high. The methods' agreement is therefore also counted without it. A value “on a cluster” is a hybrid's on the slab, corrected to the named method on a cluster that is cut from it, and so isn't independent of that hybrid's."}], "members": [{"member": "Cl", "note": "In its adsorbed state a bond of the surface's own has already changed.", "r²SCAN+rVV10": -2.01, "HSE06-D3(BJ)": -1.97, "rev-vdW-DF2": -1.83, "RPBE": -1.3}, {"member": "NMe₂", "note": "Its own record lists a doubt.", "r²SCAN+rVV10": -1.26, "HSE06-D3(BJ)": -1.18, "rev-vdW-DF2": -1.15, "RPBE": -0.58, "ωB97M-V on a cluster": -1.17}], "agreement": {"margin": 0.03, "all methods but RPBE and ωB97M-V on a cluster": {"on_each_member's_sign": {"agree": 2, "disagree": 0}, "on_each_pair's_order": {"agree": 1, "disagree": 0}}, "all methods": {"on_each_member's_sign": {"agree": 2, "disagree": 0}, "on_each_pair's_order": {"agree": 1, "disagree": 0}}, "HSE06-D3(BJ) against r²SCAN+rVV10": {"on_each_member's_sign": {"agree": 2, "disagree": 0}, "on_each_pair's_order": {"agree": 1, "disagree": 0}, "mean_difference": 0.06, "mean_absolute_difference_as_percent_of_the_mean_size": 3.7, "mean_absolute_difference_in_changes_between_members_as_percent_of_their_mean_size": 5.3}, "rev-vdW-DF2 against r²SCAN+rVV10": {"on_each_member's_sign": {"agree": 2, "disagree": 0}, "on_each_pair's_order": {"agree": 1, "disagree": 0}, "mean_difference": 0.145, "mean_absolute_difference_as_percent_of_the_mean_size": 8.9, "mean_absolute_difference_in_changes_between_members_as_percent_of_their_mean_size": 9.3}, "RPBE against r²SCAN+rVV10": {"on_each_member's_sign": {"agree": 2, "disagree": 0}, "on_each_pair's_order": {"agree": 1, "disagree": 0}, "mean_difference": 0.695, "mean_absolute_difference_as_percent_of_the_mean_size": 42.5, "mean_absolute_difference_in_changes_between_members_as_percent_of_their_mean_size": 4.0}}}, {"quantity": "the reaction energy, in eV", "methods_and_checks": [{"for": ["Cl"], "about": "Plane-wave PAW DFT on slabs in VASP 6.6.1, with no zero-point terms. A learned potential proposed the structures, r²SCAN+rVV10 converged them, and any other method is a single point on those. This sort of step missed our check against measurements. Against 4 measured apparent activation energies, of silanes with silica's OH and of water with Al–CH₃, with zero-point terms added, r²SCAN+rVV10 was off by 0.27 eV on average (31% of their mean size), and too low in 2. On the same structures the error was 0.26 eV (30%) in HSE06-D3(BJ), 0.28 eV (33%) in rev-vdW-DF2, 0.48 eV (56%) in RPBE. Of 5 differences over 0.3 eV between those cases, r²SCAN+rVV10 had the right sign in 3, and was off by 0.45 eV (55%) on average. One reference was measured in supercritical CO₂, and one is our slope through two measured rates. No barrier of a metal precursor, or on a nitride, was checked. As a rough test of energies, one molecule's ligand exchanges in r²SCAN+rVV10 released this share of a whole cycle's measured heat, which includes the film's condensation: 72% for Al₂O₃. These checks, and any counts of repeated searches, are from calculations in our DFT code, another code. On our DFT code's structures for 81 cases, VASP's barriers and energies differed from that code's by a mean 0.016 eV in r²SCAN+rVV10 (1.4% of their mean size), by 0.009 eV or less in HSE06-D3(BJ) and RPBE (under 1%), and by 0.031 eV in rev-vdW-DF2 (3%). In the 38 quickest of 64 cases that were repeated whole, r²SCAN+rVV10's values differed by a median 0.013 eV (1%). But three of those searches ended with another path or site, and had values up to fourfold, or 1.5 eV, apart. RPBE has no dispersion term, so can put a state that dispersion binds, as it does a large adsorbed molecule, far too high. The methods' agreement is therefore also counted without it."}, {"for": ["NMe₂"], "about": "Plane-wave PAW DFT on slabs in VASP 6.6.1, with no zero-point terms. A learned potential proposed the structures, r²SCAN+rVV10 converged them, and any other method is a single point on those. This sort of step missed our check against measurements. Against 4 measured apparent activation energies, of silanes with silica's OH and of water with Al–CH₃, with zero-point terms added, r²SCAN+rVV10 was off by 0.27 eV on average (31% of their mean size), and too low in 2. On the same structures the error was 0.26 eV (30%) in HSE06-D3(BJ), 0.28 eV (33%) in rev-vdW-DF2, 0.48 eV (56%) in RPBE. Of 5 differences over 0.3 eV between those cases, r²SCAN+rVV10 had the right sign in 3, and was off by 0.45 eV (55%) on average. One reference was measured in supercritical CO₂, and one is our slope through two measured rates. No barrier of a metal precursor, or on a nitride, was checked. As a rough test of energies, one molecule's ligand exchanges in r²SCAN+rVV10 released this share of a whole cycle's measured heat, which includes the film's condensation: 72% for Al₂O₃. These checks, and any counts of repeated searches, are from calculations in our DFT code, another code. On our DFT code's structures for 81 cases, VASP's barriers and energies differed from that code's by a mean 0.016 eV in r²SCAN+rVV10 (1.4% of their mean size), by 0.009 eV or less in HSE06-D3(BJ) and RPBE (under 1%), and by 0.031 eV in rev-vdW-DF2 (3%). In the 38 quickest of 64 cases that were repeated whole, r²SCAN+rVV10's values differed by a median 0.013 eV (1%). But three of those searches ended with another path or site, and had values up to fourfold, or 1.5 eV, apart. RPBE has no dispersion term, so can put a state that dispersion binds, as it does a large adsorbed molecule, far too high. The methods' agreement is therefore also counted without it. A value “on a cluster” is a hybrid's on the slab, corrected to the named method on a cluster that is cut from it, and so isn't independent of that hybrid's."}], "members": [{"member": "Cl", "r²SCAN+rVV10": -0.28, "HSE06-D3(BJ)": -0.23, "rev-vdW-DF2": -0.26, "RPBE": -0.33}, {"member": "NMe₂", "note": "Its own record lists a doubt.", "r²SCAN+rVV10": -0.66, "HSE06-D3(BJ)": -0.65, "rev-vdW-DF2": -0.61, "RPBE": -1.05}], "agreement": {"margin": 0.03, "all methods but RPBE": {"on_each_member's_sign": {"agree": 2, "disagree": 0}, "on_each_pair's_order": {"agree": 1, "disagree": 0}}, "all methods": {"on_each_member's_sign": {"agree": 2, "disagree": 0}, "on_each_pair's_order": {"agree": 1, "disagree": 0}}, "HSE06-D3(BJ) against r²SCAN+rVV10": {"on_each_member's_sign": {"agree": 2, "disagree": 0}, "on_each_pair's_order": {"agree": 1, "disagree": 0}, "mean_difference": 0.03, "mean_absolute_difference_as_percent_of_the_mean_size": 6.4, "mean_absolute_difference_in_changes_between_members_as_percent_of_their_mean_size": 10.5}, "rev-vdW-DF2 against r²SCAN+rVV10": {"on_each_member's_sign": {"agree": 2, "disagree": 0}, "on_each_pair's_order": {"agree": 1, "disagree": 0}, "mean_difference": 0.035, "mean_absolute_difference_as_percent_of_the_mean_size": 7.4, "mean_absolute_difference_in_changes_between_members_as_percent_of_their_mean_size": 7.9}, "RPBE against r²SCAN+rVV10": {"on_each_member's_sign": {"agree": 2, "disagree": 0}, "on_each_pair's_order": {"agree": 1, "disagree": 0}, "mean_difference": -0.22, "mean_absolute_difference_as_percent_of_the_mean_size": 46.8, "mean_absolute_difference_in_changes_between_members_as_percent_of_their_mean_size": 89.5}}}]}